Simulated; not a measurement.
{"formula": "Na2HfTe3", "space_group": "C2/m", "property": "effective masses", "method": {"name": "r²SCAN+rVV10 without spin–orbit coupling or phonons, as the bare bands' conductivity masses, averaged over each edge's carriers at 300 K", "program": "The DFT code and BoltzTraP2 26.3.1", "known_error": "In our tests against HSE06 with spin–orbit coupling, r²SCAN's mean masses were 8% off for the electrons of 12 semiconductors and 13% off for the holes of nine, which were mostly too light."}, "notes": ["A carrier's mass is the harmonic mean over directions.", "The distance to the next band is the least at one k-point, among the states within 0.1 eV of the edge.", "Spin–orbit coupling on its heavy atoms can change the masses markedly.", "Coordinates of k are in the reciprocal axes of the conventional cell.", "The remaining notes are on the crystal's structure and ground state.", "Without spin–orbit coupling, a narrow gap in r²SCAN+rVV10 of a compound of Sb, Te, Hg or Tl can be too wide as well as too narrow.", "With spin–orbit coupling a gap in r²SCAN+rVV10 is usually too narrow, so it needn't be nearer the real one than the gap without."], "structure": {"cell": {"a": 7.418, "b": 12.875, "c": 7.749, "beta": 108.75}, "sites": [["Na", "2a", 0, 0, 0], ["Na", "2d", 0, 0.5, 0.5], ["Na", "4g", 0, 0.3451, 0], ["Hf", "4h", 0, 0.1696, 0.5], ["Te", "4i", 0.2157, 0, 0.7223], ["Te", "8j", 0.2434, 0.1798, 0.2722]], "relaxed_in": "r²SCAN+rVV10", "starting_structure": "a calculated one, made by putting other elements into a structure from the Materials Project or the Crystallography Open Database and relaxing it with the learned potential PET-OMat"}, "values": {"electron_mass_mₑ": 0.85, "electron_masses_by_direction_mₑ": {"normal to the bc plane": 0.56, "along c": 1.0, "along b": 1.4}, "electron_density_of_states_mass_mₑ": 1.5, "effective_density_of_conduction_states_at_300_K_per_cm3": 4.4e+19, "conduction_bottom_at": "zone-boundary point k = (0, 1, 0)", "distance_to_the_next_conduction_band_eV": 0.08, "hole_mass_mₑ": 0.47, "hole_masses_by_direction_mₑ": {"at 2° from a": 0.24, "along b": 0.51, "at 2° from the normal to the ab plane": 2.9}, "hole_density_of_states_mass_mₑ": 0.68, "effective_density_of_valence_states_at_300_K_per_cm3": 1.4e+19, "valence_top_at": "Γ", "distance_to_the_next_valence_band_eV": 0.01}, "ground_state": {"method": "r²SCAN+rVV10", "program": "dft", "energy_above_hull_meV_per_atom": 0, "magnetic_order": "none"}, "run_times": {"this_property": ["r²SCAN+rVV10 single point with band energies, 6 runs (12 atoms, 3×3×3 k-mesh): from 10 s (bands at 55 k-points) to 38 s (bands at 117 k-points) on 16 vCPUs, summing to 1.9 min.", "BoltzTraP2, band interpolation and Boltzmann transport (12 atoms, 6 bands, 692 irreducible k-points): 28 s on 4 vCPUs (AMD EPYC).", "Together these used 33 vCPU-minutes."]}}